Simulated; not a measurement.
{"formula": "DyAl3", "space_group": "P6_3/mmc", "property": "orbital make-up of the electronic states", "method": {"name": "r²SCAN, with Löwdin's projections of the states", "program": "our DFT code", "known_error": "In our tests on 61 crystals, our DFT code and VASP agreed within 0.05 eV on a centre and 1 point on a share nine times in ten, but another choice of orbitals often changes a share by 10 to 60% of itself, and typically moves a centre by 0.1 eV, or by 0.3 for an early metal's d and 0.7 for a metal's p."}, "notes": ["Our DFT code projects the states on free atoms' orbitals, made orthogonal by Löwdin's method, and our own script averages over energy, so counts and shares are approximate.", "A shell's centre is the mean energy of the middle 80% of its filled states, over all its element's atoms, and its marks are the means around their 10% and 90% points. Its count includes its share of the bonds, so a formally empty shell has one too.", "Energies are from the Fermi level, and states are counted down to −17 eV. A shell may have gaps between its marks, so its centre is a mean and needn't be a level. Weight in a distant band can pull a mark far out, and the centre too.", "Densities of states are of both spins, and are converged to about 5%, except beside narrow peaks and in dips. Those at the Fermi level are averaged over about 0.1 eV, so beside a steep edge they take in its tail.", "The rest of the states lies in shells that aren't named, such as most elements' outer s, or in no orbital, as between the atoms. Most metals' empty p shells aren't projected on, so their neighbours' counts and shares take in part of that weight.", "The d shell of Dy is wide enough to take in part of the neighbours' states, so its weight in the filled states and at the Fermi level can be too high.", "The remaining notes are on the crystal's structure and ground state.", "Dy is calculated as trivalent, with its 4f electrons held in the core, so their moment and levels are left out. Its PAW file is pslibrary's, regenerated with an added f projector that was set by agreement with VASP."], "values": {"filled_shells": {"Dy 5d": {"electrons_per_atom": 2.7, "centre_eV": -2.46, "lower_mark_eV": -5.6, "upper_mark_eV": -0.6}, "Al 3p": {"electrons_per_atom": 2.0, "centre_eV": -3.29, "lower_mark_eV": -7.3, "upper_mark_eV": -0.9}}, "states_at_the_fermi_level_per_eV_per_atom": 0.23, "mean_states_per_eV_per_atom_in_ranges_from_the_fermi_level": {"−1.5 to 0 eV": 0.37, "−0.3 to 0 eV": 0.24, "0 to 0.3 eV": 0.24, "0 to 1.5 eV": 0.39}, "shares_at_the_fermi_level_percent": {"Al 3p": 47, "Dy 5d": 35, "the rest": 18}, "states_at_the_fermi_level_per_eV_per_atom_of_its_element": {"Dy 5d": 0.32, "Al 3p": 0.15}}, "structure": {"cell": {"a": 6.084, "c": 9.511}, "sites": [["Dy", "2a", 0, 0, 0], ["Dy", "2c", "1/3", "2/3", 0.25], ["Al", "6g", 0.5, 0, 0], ["Al", "6h", 0.8167, 0.6334, 0.25]], "relaxed_in": "r²SCAN", "starting_structure": "a calculated one from the Materials Project"}, "ground_state": {"method": "r²SCAN", "program": "our DFT code", "energy_above_hull_meV_per_atom": 6, "magnetic_order_without_4f_moments": "none"}, "notes_on_the_results": {"notes": ["Within 1.5 eV of the Fermi level the density of states, per eV and atom and averaged over about 0.1 eV, is highest (0.65) at +1.45 eV. Within 1.5 eV of the Fermi level it is lowest (0.23) at +0.25 eV.", "The remaining notes are on the crystal's structure and ground state.", "The crystal lies 6 meV per atom above another structure of this formula, one from the Materials Project in space group P6_3/mmc too but with its atoms arranged differently."]}, "run_times": {"this_property": ["Our DFT code, r²SCAN single point with density of states (16 atoms, 196 k-points, 1,183-point k-mesh for the density of states): 17 s on 16 vCPUs (AMD EPYC)."]}}